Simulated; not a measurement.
{"formula": "Mg2SnO4", "space_group": "Imma", "property": "point defect", "of": {"defect": "interstitial H"}, "method": {"name": "r²SCAN supercell at one k-point, searched from several starting structures in PBEsol, corrected for its size, and set against HSE06's band edges", "program": "VASP 6.6.1, with our DFT code for the band edges and the permittivity, and pydefect 0.10.1 for the correction"}, "notes": ["Charges from +1 to −1 were calculated, in a supercell of 84 atoms whose images lie 10.5 Å apart. There, at one mean-value k-point, away from Γ, VASP relaxed twelve defect structures with PBEsol, and then, with r²SCAN, the best at each charge that the defect held. A relaxation stops, often at its first step in the second functional, once it is predicted to gain under 4 meV more in the first or 8 meV in the second, and that gain is counted. One that runs out of steps may have up to 50 meV left. The size correction (after Kumagai and Oba) uses a static permittivity of 7.5 to 8.8 by axis.", "Only its likeliest places were calculated, so a lower one may have been missed. Only the nearest neighbours are listed, so longer bonds may be left out. HSE06 often makes so wide a gap too narrow, by a few tenths of an eV or, in the widest, by over 2 eV, so levels may lie further from one edge or both than is given, and one just inside the true gap may be missed. The edges' error also passes into the formation energies of charged states, and of those with a shallow or localised carrier.", "The remaining notes are on the crystal's structure and ground state.", "The gap in r²SCAN is typically 20 to 30% too narrow, by our tests."], "caution": "Some of these results are doubtful; see the notes after them.", "values": {"host_band_gap_eV": 4.48, "stable_charges": [1, 0], "further_charges_may_be_stable": true, "transition_levels": [{"charges": "+1/0", "above_valence_band_eV": null, "below_conduction_band_eV": null}], "formation_energy_with_fermi_level_at_valence_band_top_eV": {"+1": -1.96, "0": null, "-1": 7.16}, "formation_energy_with_fermi_level_in_mid_gap_eV": 0.27, "growth_for_these_energies": {"favours_the_defect": "most", "chemical_potentials_from_elements_at_0_K_eV": {"H": -0.71}, "in_equilibrium_with": ["H₂ gas at 1000 K and 1 bar"]}, "unpaired_electrons": {"+1": 0, "0": 1}}, "structure": {"cell": {"a": 6.046, "b": 6.216, "c": 8.596}, "sites": [["Mg", "4c", 0.25, 0.25, 0.25], ["Mg", "4e", 0, 0.25, 0.6371], ["Sn", "4a", 0, 0, 0], ["O", "8h", 0, 0.0181, 0.2357], ["O", "8i", 0.2334, 0.25, 0.0037]], "relaxed_in": "r²SCAN", "starting_structure": "a calculated one from the Materials Project"}, "ground_state": {"method": "r²SCAN", "program": "our DFT code", "energy_above_hull_meV_per_atom": 10, "magnetic_order": "none"}, "notes_on_the_results": {"notes": ["Aligned by the mean electrostatic potential, HSE06's valence-band top lies 0.81 eV below r²SCAN's, and its conduction-band bottom 0.20 eV above r²SCAN's, whose gap is 3.47 eV with the supercell's settings. These values leave out spin–orbit coupling, which hardly changes the ground state's gap. Unless it is said below, a deep level stays put while those edges move, so its depth changes by that edge's shift.", "It isn't known whether the defect can turn negative.", "At a charge of +1, it has 1 O at 1.03 Å. At a charge of 0 the defect has the localised electron. 38% of its orbital is on one Sn, with 50% in all on six O nearby. The Sn's 6 bonds to O, of 2.01 to 2.16 Å, lengthen by between 0.05 and 0.27 Å.", "At a charge of −1 it or the atoms near it can rearrange, but the best such structure that was found misses being stable by 0.41 eV where it comes nearest: it has 2 Mg at 1.78 Å.", "The following capture's numbers are only for information, and aren't settled, since the energy of one of its two charges isn't. At a charge of 0 the defect can capture a hole from the valence-band top, which frees 4.24 eV. The atoms then move, by 1.8 amu^½ Å in mass-weighted distance, and give 1.47 eV to phonons, so the emission peaks at 2.77 eV. Of that relaxation, 0.37 eV is the correction for the cell's size, mostly for the ions' polarisation beyond it. The motion and its forces are only those within the cell. By the forces that set off that motion, the phonons' mean energy is 63 meV, and so the Huang–Rhys factor is 23. That makes the band 0.71 eV wide at half its height in the cold, and 0.78 eV at 300 K. The two states' parabolas cross 1.3 eV up, which is the classical barrier to capture without light. Any error in HSE06's gap passes into these energies.", "At a charge of 0 the electron is loosely trapped. In our tests such ones came out up to 1.1 eV deeper than in HSE06, so that charge's energy and levels aren't settled.", "These numbers aren't settled, and are only for information. With the Fermi level at the valence-band top, the formation energy came out at 2.27 eV at a charge of 0. A localised carrier's energy is from an orbital of the distorted cell without it, and moves with its band edge from r²SCAN to HSE06. Counted from the valence-band top, the runs put the level (+1/0) at 4.24 eV.", "H₂ is taken as no richer than at 1000 K and 1 bar, and all else is at 0 K. Steam and hydrogen's other gaseous compounds are counted only as solids at 0 K, so in a crystal that hydrogen reduces easily the true formation energy is higher. With the Fermi level less than 1.96 eV above the valence-band top its energy is below zero, so it would form until it had pushed the Fermi level back.", "The remaining notes are on the crystal's structure and ground state.", "The crystal lies 10 meV per atom above another structure of this formula, one from Alexandria in space group P4_122."], "on_the_method": {"known_error": "This sort of defect wasn't checked systematically, but donors' levels deeper than 0.1 eV were 0.4 eV from measured ones on average, and anion vacancies' 0.6 eV; formation energies were 0.5 eV off for Schottky and Frenkel pairs, nearly all in halides, and a like calculation of neutral oxygen vacancies was 0.8 eV off."}}, "run_times": {"this_property": ["Our DFT code, r²SCAN single point (14 atoms, 4×4×4 k-mesh): 9 s on 4 vCPUs (AMD EPYC).", "Our DFT code, HSE06 single point with band energies (14 atoms, 3×3×3 k-mesh, bands at 1 k-point): 14 s on 16 vCPUs (AMD EPYC).", "Our DFT code, r²SCAN single point with band energies (14 atoms, 5×5×5 k-mesh, bands at 4 k-points): 11 s on 4 vCPUs (AMD EPYC).", "Our DFT code, r²SCAN DFPT Γ-point phonons, permittivity and Born charges with their ground state (14 atoms, 4×4×4 k-mesh, further k-points of its own for the field's response): 23 s on 16 vCPUs (AMD EPYC).", "pydefect, finite-size charge corrections, 18 runs: 2 to 4 s each on 4 vCPUs (AMD EPYC), summing to 59 s.", "Its runs, timed or not, include those on the perfect crystal, and any on an element, but not those behind its hull of competing phases."]}}